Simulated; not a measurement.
{"step": "Si2H6* → 2 SiH3*", "covered_by": "Cl*, 7 in the cell, or 7.2 a nm²", "face": "CsCl-type RuSi(110)", "about": "Part of a network of reactions for the thermal atomic layer deposition of RuSi on itself. The slab was cut from the crystal at rev-vdW-DF2's lattice (a = 2.931 Å), and is 6.3 Å thick, with its lowest 50% of atoms held and Ru and Si outermost. In rev-vdW-DF2 it had the lowest surface energy of 8 endings of 5 low-index faces that aren't polar, each in its smallest cell, at chemical potentials midway between those of the film's equilibria with its two neighbouring solids. In rev-vdW-DF2's tests of this slab with Cl, CO and an adatom, a finer k-mesh than the energies' moved an energy of adsorption by up to 0.03 eV (1.5%), a wider cell (where the site was the same) by 0.02 eV (1.1%), and more held layers by 0.04 eV (2.2%), where the percentages are of those energies' mean size. The film is taken to be this form of the crystal, though it may grow in another, or be amorphous.", "method": "Plane-wave PAW DFT in our DFT code. rev-vdW-DF2 made the structures and vibrations, from starts that learned potentials proposed, and r²SCAN+rVV10, optB88-vdW and RPBE are single points on those structures. optB88-vdW is close kin to rev-vdW-DF2, so their agreement shows little. RPBE has no dispersion, so it binds large fragments too weakly, to the slab and to each other. A star marks what is adsorbed. Energies are electronic, with no zero-point energy unless they say so. PET-MAD ran with D3 dispersion. The slab is Ru32Si32, with its lowest 32 atoms held, in a cell of 0.97 nm² by 22.5 Å, with a dipole correction. Its k-mesh is 2×2 shifted for structures and 3×3 for energies, which are extrapolated from a Gaussian smearing of 0.2 eV. Each energy had a search for lower electronic states. rev-vdW-DF2's also tested for a magnet, and the other methods have spin only where it found one. In a bond or a structure the slab's atoms are marked (s) and the layer's (l), and z is from the slab's highest atom under the layer alone. Atoms count as bonded within 1.22 times the sum of their covalent radii plus 0.1 Å, and hollows of different stacking aren't told apart. Wavenumbers are with the slab held still, so by the reduced mass the stretch of a bond to one of its atoms is too low, by up to about half where that atom is much the lighter. The layer is held still too, so the stretch of a heavy atom's bond to one of its light atoms can be several times too low. The layer's copies are spectators, and whatever the equation names is added to them. Every structure has that same count, which stay whole on the slab but are arranged anew, and its energy is taken against the layer alone, as its own search arranged it, which needn't be the lowest way. What is added can squeeze the spectators into the rest of a small cell, which can cost more than on a wide face at this coverage. Only a metal atom that is added, bare or in a complex, may bond to spectators, and not if one of its ligands is their like. Any other bond to one counts as another species, and so as another step. Whether such a layer would form, or last at a process's temperature, isn't tested here. Each reactant and product is at its lowest found, in a cell of its own with the whole layer. But Si2H6* was sought by landing the free molecule, so a lower form may lie behind a barrier. A path may pass through such a form, and the values still count from the given one.", "the_layer_alone_in_rev-vdW-DF2": {"copies_by_their_bonds": {"Cl to 1 Ru and 1 Si": 4, "Cl to 1 Ru": 1, "Cl to 2 Ru and 1 Si": 1, "Cl to 1 Si": 1}}, "search": "The learned potential PET-MAD began 36 scans and 80 guesses with the bonds half made, tried tops in 64 further arrangements of the spectators, and refined the lowest. Another search began from a low pose of Si2H6* that DFT had relaxed. DFT tried only the lowest few paths, and a lower one may exist. Moves between sites, of the spectators too, are taken to be faster than the step.", "known_errors": ["Against 15 barriers of small molecules on Ru, Rh, Ir and NiAl, derived from measurements (three are those of functionals that match molecular beams, one of them RPBE), the mean absolute error was 0.41 eV (46% of the mean size) in rev-vdW-DF2, 0.50 (55%) in r²SCAN+rVV10, 0.35 (39%) in optB88-vdW and 0.16 (18%) in RPBE. On average rev-vdW-DF2 put the 7 from the gas 0.56 eV (77%) too low, the 5 splittings on the surface 0.29 eV (31%) too low and the 3 recombinations 0.28 eV (22%) too high. In rev-vdW-DF2, 29 differences between them of over 0.2 eV (0.87 on average) were 58% off, and 86% had the right sign. So rev-vdW-DF2 missed our pass mark (0.2 eV and 25%, with differences under 50% off and 85% right in sign). RPBE met it. Trends between faces are barely tested. No measured case had a halogen, a precursor or a large ligand, or was on Mo or a silicide.", "That check is of clean faces. Among spectators only two values were checked, water's binding among O on Ru and CO's barrier to burning among O on Rh (with 0.44 of a layer, against the measured 0.5), and the mean absolute error was 0.18 eV (20% of the mean size) in rev-vdW-DF2, 0.33 (37%) in r²SCAN+rVV10, 0.18 (21%) in optB88-vdW and 0.27 (30%) in RPBE. These are too few for a pass.", "A lower arrangement may exist. A fragment that is no step's reactant has seldom had such a start.", "Of 161 random states and tops on covered faces, a search twice as long from another seed found one lower by over 0.1 eV for 29 (18%), by 1.12 eV at most, and only a higher one for 25. It found one for 1 of the 2 that had none.", "In 14 random cases with no spin in the narrower cells, VASP's r²SCAN+rVV10 gave the saddles' heights over their two ends within 0.008 eV of this program's on average (1.0% of their mean size), and 0.04 eV at worst."], "outcome": "The top is a saddle that was converged on DFT's forces, with a negative curvature along its mode. DFT relaxations from its two sides gave the structures before and after it. Those could stop at 0.05 eV/Å, so either may be a shelf and no true minimum.", "top_above_the_reactants_eV": {"covered": {"rev-vdW-DF2": 0.69, "r²SCAN+rVV10": 0.68, "optB88-vdW": 0.7, "RPBE": 0.9, "range": "0.22 eV, 30% of their mean size (0.02 eV without RPBE)"}, "clean": {"rev-vdW-DF2": 0.94, "r²SCAN+rVV10": 1.08, "optB88-vdW": 0.85, "RPBE": 0.93}}, "top_above_the_free_molecule_eV": {"covered": {"rev-vdW-DF2": -1.11, "r²SCAN+rVV10": -1.19, "optB88-vdW": -0.99, "RPBE": 0.54, "range": "1.73 eV, 181% of their mean size (0.20 eV without RPBE)", "signs": "differ, but only by RPBE's"}, "clean": {"rev-vdW-DF2": -1.9, "r²SCAN+rVV10": -2.06, "optB88-vdW": -1.7, "RPBE": -0.84}}, "top_above_the_products_eV": {"covered": {"rev-vdW-DF2": 0.62, "r²SCAN+rVV10": 0.67, "optB88-vdW": 0.77, "RPBE": 0.85, "range": "0.23 eV, 32% of their mean size (0.15 eV without RPBE)"}, "clean": {"rev-vdW-DF2": 0.89, "r²SCAN+rVV10": 0.98, "optB88-vdW": 0.84, "RPBE": 0.92}}, "reaction_energy_eV": {"covered": {"rev-vdW-DF2": 0.08, "r²SCAN+rVV10": 0.01, "optB88-vdW": -0.07, "RPBE": 0.05, "range": "0.15 eV, of values near zero (0.15 eV without RPBE)", "signs": "differ"}}, "rise_of_the_top_from_the_clean_face_eV": {"rev-vdW-DF2": 0.78, "r²SCAN+rVV10": 0.88, "optB88-vdW": 0.7, "RPBE": 1.39, "range": "0.69 eV, 74% of their mean size (0.18 eV without RPBE)", "signs": "agree"}, "rates": {"about": "By transition-state theory, at kT/h over the highest in free energy of the top and the two sides, with no tunnelling, diffusion or count of equivalent paths. Where two fragments meet, a constant is per site, and is to be multiplied by both coverages. The adsorbate's atoms vibrate harmonically on a rigid slab, with imaginary modes and those under 50 cm⁻¹ raised to that, which understates the entropy of what is loosely bound. They leave out the layer's own vibrations and the entropy of its arrangements.", "°C": [200, 300, 400], "forward": {"rev-vdW-DF2_zero_point_change_to_the_top_eV": 0.01, "rev-vdW-DF2_prefactor_over_the_top_at_300_°C_per_s": "2.8e+12", "log10_rate_constant_per_s": {"rev-vdW-DF2": [4.9, 6.2, 7.2], "r²SCAN+rVV10": [5.1, 6.4, 7.3], "optB88-vdW": [4.9, 6.2, 7.1], "RPBE": [2.8, 4.4, 5.6], "range": [2.3, 2.0, 1.7], "range_without_RPBE": [0.2, 0.2, 0.2]}}, "backward": {"rev-vdW-DF2_zero_point_change_to_the_top_eV": -0.05, "rev-vdW-DF2_prefactor_over_the_top_at_300_°C_per_s": "2.0e+12", "log10_rate_constant_per_s": {"rev-vdW-DF2": [6.2, 7.3, 8.0], "r²SCAN+rVV10": [5.6, 6.8, 7.6], "optB88-vdW": [4.6, 6.0, 6.9], "RPBE": [3.7, 5.2, 6.3], "range": [2.5, 2.1, 1.7], "range_without_RPBE": [1.6, 1.3, 1.1]}}, "from_the_gas": {"about": "Of an ideal gas that is trapped at every collision, and then either leaves or takes this step, on 15 sites a nm². It assumes a free way to where the path begins, which may be a ready hole in the layer, so the real chance may be orders of magnitude lower.", "collisions_per_site_and_s_at_10_Pa": [10000.0, 9300.0, 8600.0], "log10_chance_per_collision_if_the_way_in_is_free": {"rev-vdW-DF2": [0.0, 0.0, 0.0], "r²SCAN+rVV10": [0.0, 0.0, 0.0], "optB88-vdW": [0.0, 0.0, 0.0], "RPBE": [-11.9, -10.8, -10.0], "range": [11.9, 10.8, 10.0], "range_without_RPBE": [0.0, 0.0, 0.0]}}}, "in_rev-vdW-DF2": {"apart": {"Si2H6*": "Si to 2 Ru and 1 Si (×2); H to 1 Ru (×4)", "SiH3*": "Si to 2 Ru and 1 Si; H to 1 Ru"}, "along_the_path": {"before": {"eV_against_the_top_on_the_structures_mesh": -0.7, "parting_Si1–Si5_Å": 2.6, "bonded": "Si to 2 Ru and 1 Si (×2); H to 1 Ru (×4)"}, "top": {"eV_against_the_top_on_the_structures_mesh": 0.0, "parting_Si1–Si5_Å": 3.88, "bonded": "Si to 2 Ru and 1 Si; H to 1 Ru (×4); Si to 2 Ru and 2 Si"}, "after": {"eV_against_the_top_on_the_structures_mesh": -0.01, "parting_Si1–Si5_Å": 4.13, "bonded": "Si to 2 Ru and 1 Si (×2); H to 1 Ru (×4)"}}, "at_the_top": {"bonds_to_the_slab_Å": {"Si1–Si(s)": [2.29], "Si1–Ru(s)": [2.45, 2.45], "H2–Ru(s)": [1.68], "H3–Ru(s)": [1.68], "Si5–Ru(s)": [2.31, 2.31], "Si5–Si(s)": [2.7, 2.88], "H6–Ru(s)": [1.67], "H8–Ru(s)": [1.67]}, "own_bonds_Å": {"Si1–H2": 1.76, "Si1–H3": 1.76, "Si1–H4": 1.48, "Si5–H6": 1.78, "Si5–H7": 1.48, "Si5–H8": 1.78}, "bader_charge_e": 0.81, "bader_charges_e": {"Si1": 1.51, "H2": -0.35, "H3": -0.35, "H4": -0.58, "Si5": 1.67, "H6": -0.26, "H7": -0.58, "H8": -0.26}, "work_function_eV": {"the_layer_alone": 5.92, "with_it": 5.46}, "wavenumbers_cm-1": "33i 229 248 249 336 349 472 477 488 514 540 563 618 660 890 894 956 997 1755 1758 1809 1814 2201 2213", "to_the_nearest_spectators_Å": ["H8–Cl(l) 2.71", "H6–Cl(l) 2.72", "Si1–Cl(l) 3.04"], "structure_Å": "Si1 0.00 0.00 1.06; H2 -0.03 1.76 1.06; H3 -1.67 -0.56 1.06; H4 0.03 -0.03 2.54; Si5 3.16 -2.25 1.17; H6 3.77 -0.58 1.08; H7 3.21 -2.29 2.65; H8 1.79 -3.38 1.08; Si(s) 1.30 -0.93 -0.59; Ru(s) 0.08 1.79 -0.62; Ru(s) -1.66 -0.69 -0.62; Si(s) 4.66 -3.30 -0.81; Ru(s) 2.09 -3.35 -0.56; Ru(s) 3.86 -0.88 -0.56; Cl(l) 1.15 -5.94 1.73; Cl(l) 5.97 0.87 1.73; Cl(l) 2.56 1.31 2.04"}}, "doubts": ["The barrier to getting through the layer from the gas has no estimate here, and may be what limits this step.", "Some of these results are doubtful; see the notes after them."], "notes_on_the_results": {"doubts": ["Si2H6*, with the layer, moves an atom of the slab by about 0.78 Å, so it doesn't simply lie on the face as that was cut.", "On PET-MAD 32 of 40 starts of Si2H6* on the clean face broke up, so it may split as it lands. Its state is only the lowest that stayed whole.", "The top, with the layer, moves an atom of the slab by about 0.83 Å, so it doesn't simply lie on the face as that was cut."]}, "run_times": ["a search for a fragment's layers with the learned potential PET-MAD (80 atoms): 1,948 s on 16 vCPUs (AMD EPYC).", "anneals by molecular dynamics, and relaxations with a learned potential, and not DFT (71 atoms): 162 s on one shared H100.", "relaxations with a learned potential, and not DFT (71 atoms): 2 s on one shared H100.", "rev-vdW-DF2 relaxation of a slab in our DFT code, 5 runs (71 atoms): 51 to 139 s each on 16 vCPUs (AMD EPYC, Intel Xeon).", "rev-vdW-DF2 single point on a slab in our DFT code, with a search for lower electronic states, 3 runs (71 to 79 atoms): 15 to 304 s each on 16 vCPUs (AMD EPYC, Intel Xeon).", "a search for a fragment's poses with the learned potential PET-MAD (72 atoms): 243 s on 16 vCPUs (AMD EPYC).", "a search for a step's saddles with the learned potential PET-MAD, 3 runs (72 to 79 atoms): 1,078 to 1,805 s each on 16 vCPUs (AMD EPYC, Intel Xeon).", "a search for a fragment's poses among spectators with the learned potential PET-MAD (79 atoms): 859 s on 16 vCPUs (AMD EPYC).", "rev-vdW-DF2 search for a saddle and its ends in our DFT code, with the learned potential PET-MAD choosing the steps, 2 runs (79 atoms): 333 to 372 s each on 16 vCPUs (AMD EPYC, Intel Xeon).", "r²SCAN+rVV10 single point on a slab in our DFT code, with a search for lower electronic states, 2 runs (71 to 79 atoms): 106 to 160 s each on 16 vCPUs (AMD EPYC, Intel Xeon).", "optB88-vdW single point on a slab in our DFT code, with a search for lower electronic states, 2 runs (71 to 79 atoms): 42 to 52 s each on 16 vCPUs (AMD EPYC, Intel Xeon).", "RPBE single point on a slab in our DFT code, with a search for lower electronic states, 2 runs (71 to 79 atoms): 32 to 43 s each on 16 vCPUs (AMD EPYC, Intel Xeon).", "rev-vdW-DF2 force constants of an adsorbate by finite differences in our DFT code, 2 runs (79 atoms): 277 to 391 s each on 16 vCPUs (Intel Xeon)."]}